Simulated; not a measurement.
{"formula": "LaAu", "space_group": "Pnma", "property": "relaxed structure and ground state", "method": {"name": "r²SCAN", "program": "ABINIT 10.8.3", "in_general": "The crystal is relaxed with density functional theory in ABINIT, a plane-wave PAW code, using r²SCAN, a meta-GGA functional, with spin. DFT starts from a learned potential's guess (PET-MAD or PET-OMat) where that lies near the starting structure, and from the starting structure too where the guess goes far. A few collinear magnetic orders are tried wherever a moment survives, and the relaxation keeps the starting symmetry unless such an order lowers it. All this is at 0 K, for perfectly ordered crystals, without zero-point energy, spin–orbit coupling, a Hubbard U or long-range dispersion forces. ABINIT's PAW files are the JTH set, which was made with PBE."}, "structure": {"cell": {"a": 7.653, "b": 4.88, "c": 5.924}, "sites": [["La", "4c", 0.1879, 0.25, 0.1441], ["Au", "4c", 0.0404, 0.25, 0.6503]], "relaxed_in": "r²SCAN", "starting_structure": "a calculated one from the Materials Project", "before_relaxation": {"space_group": "Pnma", "cell": {"a": 7.651, "b": 4.894, "c": 5.885}, "sites": [["La", "4c", 0.1878, 0.25, 0.147], ["Au", "4c", 0.0399, 0.25, 0.6513]]}}, "values": {"volume_Å3_per_atom": 27.66, "density_g_per_cm3": 10.08, "formation_energy_eV_per_atom": -0.892, "band_gap_eV": 0.0, "magnetic_order": "none"}, "notes_on_the_results": {"notes": ["Relaxed LaAu: space group Pnma, 8 atoms in the primitive cell, 27.66 Å³ per atom, 10.08 g/cm³", "Neighbours: La has 7 Au at 3.14 to 3.24 Å and 8 La (4 at 3.95, 2 at 4.03 and 2 at 4.14 Å). Au has 2 Au at 3.08 Å and 7 La at 3.14 to 3.24 Å.", "Formation energy: −0.892 eV per atom, from double hcp La (space group P6_3/mmc) and fcc Au (space group Fm-3m).", "Magnetism: no moments. No lower state came from starting with parallel spins.", "Band gap (r²SCAN): none, so it is a metal. The density of states at the Fermi level, averaged over about 0.1 eV, is 0.68 per eV per atom."]}, "run_times": {"this_calculation": ["ABINIT, r²SCAN single point, 4 runs (8 atoms): from 2.7 min (24 k-points, spin-polarised, light settings) to 5.5 min (224 k-points) on 16 vCPUs (Intel Xeon), summing to 16 min.", "The learned potential PET-OMat, finite-difference Hessian to precondition DFT's relaxation (8 atoms): 11 s on 4 vCPUs (AMD EPYC).", "ABINIT, r²SCAN relaxation (8 atoms, 90 k-points, 5 steps): 14 min on 16 vCPUs (Intel Xeon).", "ABINIT, r²SCAN single point with band energies (8 atoms, 200 k-points, bands at 116 k-points): 9.9 min on 16 vCPUs (AMD EPYC).", "Together these used 11 vCPU-hours."]}}